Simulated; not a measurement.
{"formula": "Ag3(AsO4)2", "space_group": "P1", "property": "refractive index and optical absorption", "method": {"name": "r²SCAN by independent particles, moved to HSE06's gap, without excitons, local fields, phonons or spin–orbit coupling", "program": "dft", "known_error": "We have no test on magnets, and in our tests on 54 other crystals with direct gaps over 1.2 eV, it missed the refractive index measured below the gap by 3% on average."}, "notes": ["The onsets share the error of HSE06's gap. We have no test on such magnets, and in our tests on 44 magnetic insulators of 3d metals HSE06 missed the measured gap by 0.7 eV on average.", "Coordinates of k are in the reciprocal axes of the conventional cell.", "The remaining notes are on the crystal's structure and ground state.", "r²SCAN can choose the wrong magnetic order, or give one to a crystal that really has none."], "caution": "Some of these results are doubtful; see the notes after them.", "values": {"refractive_index_at_long_wavelengths": 2.45, "electronic_permittivity": 6.02, "refractive_index_at_589_nm": 2.91, "refractive_index_at_589_nm_by_polarisation": {"at 3° from a": 2.83, "at 18° from c": 2.81, "at 23° from b": 3.25}, "birefringence_at_long_wavelengths": 0.645, "birefringence_at_589_nm": 0.431, "abbe_number": null, "onset_of_direct_absorption_at_1_per_μm_eV": 1.83, "onset_above_band_gap_eV": 0.14, "onset_of_direct_absorption_at_10_per_μm_eV": 1.9, "direct_absorption_at_589_nm_per_μm": 56, "efficiency_of_an_ideal_solar_cell_0.5_μm_thick_by_direct_absorption_percent": 24.1}, "structure": {"cell": {"a": 5.747, "b": 5.919, "c": 5.991, "alpha": 93.48, "beta": 92.66, "gamma": 94.04}, "sites": [["Ag", "1a", 0, 0, 0], ["Ag", "1a", 0.2471, 0.498, 0.8554], ["Ag", "1a", 0.5368, 0.3061, 0.3469], ["As", "1a", 0.0194, 0.4906, 0.3498], ["As", "1a", 0.4885, 0.9954, 0.8379], ["O", "1a", 0.1635, 0.6516, 0.1699], ["O", "1a", 0.2289, 0.3699, 0.512], ["O", "1a", 0.2395, 0.8348, 0.739], ["O", "1a", 0.3398, 0.1864, 0.0182], ["O", "1a", 0.6438, 0.1478, 0.6695], ["O", "1a", 0.6567, 0.8373, 0.9934], ["O", "1a", 0.8155, 0.6024, 0.4977], ["O", "1a", 0.8583, 0.2631, 0.2013]], "relaxed_in": "r²SCAN", "starting_structure": "a calculated one from the Alexandria database"}, "ground_state": {"method": "r²SCAN", "program": "dft", "energy_above_hull_meV_per_atom": 115, "magnetic_order": "ferrimagnetic"}, "notes_on_the_results": {"notes": ["Every transition is moved up by 1.30 eV, which makes the least direct gap 1.83 eV, as in HSE06. The band gap in HSE06 is 1.69 eV, and without a phonon or the flip of a spin nothing is absorbed between the two.", "The transition across r²SCAN's least direct gap, at a point near k = (0.44, 0.38, 0.24), is weak: its Kane energy 2|p|²/m is 0.20 eV, as a mean over polarisations. No transition at that point up to 3.0 eV higher has a mean Kane energy of 1 eV. But absorption is strong just above that gap, so the transition across the least direct gap doesn't describe the edge.", "The polarisations' onsets lie close together: their spread, from where one reaches 1 per μm to where all do, is 0.08 eV.", "Up to 9 eV, the mean ε₂, smoothed by 0.1 eV, has a peak of 13 at 2.1 eV.", "Light of 589 nm lies above the direct gap, so the index there is the real part of a complex one, which we haven't tested and which can change fast with the wavelength. The mean index doesn't rise from 656 nm to 486, where it is 4.08 and 1.73, so it has no Abbe number.", "Sunlight (AM1.5G) offers 22.7 mA/cm² above the band gap of 1.69 eV, of which a film 500 nm thick on a mirror, with no reflection at its front, absorbs 18.9 by direct transitions. With only the radiative loss of a perfect absorber with that gap, a film's efficiency would be 24.1%. That is as uncertain as the absorption near the edge.", "The shift exceeds the gap that it corrects, so the strength of the absorption near the edge is uncertain. Where that absorption is strong, the index is uncertain too, even at long wavelengths. In a magnet one shift for all transitions is crude, and those within an ion's own shell, which colour many such crystals, are missing. Local fields, which are strong in a molecule or a molecular ion, would lower the index most along its bonds, and can halve the birefringence.", "The remaining notes are on the crystal's structure and ground state.", "The crystal's relaxation moved far from the starting structure.", "The crystal's relaxation began in space group R3 with 13 atoms in the primitive cell, and didn't keep that symmetry.", "Another structure of this formula, one built by analogy with a form of Cu₃As₂O₈, in space group P2_1/c, lies 75 meV per atom below the crystal.", "Against the structure on which the magnetic orders were first compared, the lowest one's relaxation strains the crystal by up to 6.6% and shifts atoms by up to 0.53 Å.", "Without a U, the gap in r²SCAN of a compound with moments on an open d shell can be several times too narrow."]}, "run_times": {"this_property": ["HSE06 single point with band energies (13 atoms, 36 k-points, bands at 9 k-points, spin-polarised): 48 s on 16 vCPUs (Intel Xeon).", "r²SCAN single point with independent-particle optics (13 atoms, 256 k-points, 111 bands, k·p interpolation between the k-points, spin-polarised): 1.7 min on 16 vCPUs (Intel Xeon).", "r²SCAN single point with independent-particle optics (13 atoms, 256 k-points, 1 k-point for the optics, 18 empty bands, spin-polarised): 1.9 min on 16 vCPUs (Intel Xeon).", "Together these used 71 vCPU-minutes."]}}